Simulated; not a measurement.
{"formula": "Ni2RhSb", "space_group": "I-4m2", "property": "plasma frequency and Fermi velocity", "method": {"name": "r²SCAN", "program": "The DFT code and BoltzTraP2 26.3.1", "known_error": "In our tests on 28 metals, its plasma frequencies missed the measured ones by 13% in the median and were mostly too high, most of all in the magnets Fe and FeSn, at 1.7 and 2.6 times the measured."}, "notes": ["BoltzTraP2 interpolated the bands from 330 irreducible k-points. The sums over the Fermi surface are at 300 K, without spin–orbit coupling. The plasma frequency is Drude's, unscreened. All electrons are taken to have one mean free path λ, which isn't calculated. Correlations that make electrons heavier are left out."], "values": {"plasma_frequency_eV": 4.73, "rms_fermi_velocity_1e5_m_per_s": 4.11, "resistivity_times_mean_free_path_1e-16_ohm_m2": 9.51, "lowest_plasma_frequency_eV": 3.98, "highest_plasma_frequency_eV": 5.94, "resistivity_times_mean_free_path_along_best_axis_1e-16_ohm_m2": 6.15, "resistivity_times_mean_free_path_along_worst_axis_1e-16_ohm_m2": 13.1}, "structure": {"cell": {"a": 3.841, "c": 7.321}, "sites": [["Ni", "2a", 0, 0, 0], ["Ni", "2c", 0, 0.5, 0.25], ["Rh", "2b", 0, 0, 0.5], ["Sb", "2d", 0, 0.5, 0.75]], "relaxed_in": "r²SCAN", "starting_structure": "a calculated one from the Alexandria database"}, "ground_state": {"method": "r²SCAN", "program": "dft", "energy_above_hull_meV_per_atom": 104, "magnetic_order": "none"}, "notes_on_the_results": {"notes": ["The plasma frequency is 3.98 eV in the ab plane and 5.94 along c, with a root mean square of 4.73. On their own k-mesh, these sums have 0.68 states per eV and atom at the Fermi level.", "The resistivity times λ is 13.1 × 10⁻¹⁶ Ω m² in the ab plane and 6.15 along c, with a harmonic mean of 9.51."]}, "run_times": {"this_property": ["r²SCAN single point with band energies, 3 runs (4 atoms, 800 k-points): from 15 s (bands at 163 k-points) to 26 s (bands at 320 k-points) on 4 vCPUs (Intel Xeon), summing to 63 s.", "BoltzTraP2, band interpolation and Boltzmann transport, 2 runs (4 atoms, 4 bands): 8 s (163 irreducible k-points) and 8 s (330 irreducible k-points) on 4 vCPUs (Intel Xeon).", "Together these used 5.3 vCPU-minutes."]}}